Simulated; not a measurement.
{"formula": "LaPt3Ga4", "space_group": "P4/mmm", "property": "optical response and colour of a metal", "method": {"name": "r²SCAN", "program": "our DFT code", "known_error": "In our tests on 21 metals, its reflectance near 633 nm missed the measured one by 4 percentage points in the median, but by 19 to 28 in copper, TiN and AuAl₂, and in an earlier test by 38 in VN."}, "notes": ["The spectrum is that of independent particles, without local fields or spin–orbit coupling. The free electrons' damping isn't calculated, but taken as 0.1 eV. The transitions between bands are smeared by 0.1 eV, and their lifetimes, which would smooth peaks and dips, are left out.", "A reflectance is a flat surface's at normal incidence, and the colour is that of its mirror reflection in daylight. They and ε are means over polarisations. The film is free-standing and has that mean ε, and the sunlight is AM1.5G. The sphere is far smaller than the wavelength, and a value for a range is a mean over photon energy. The dip is the lowest clear local minimum from 390 to 750 nm, and its place is only rough.", "r²SCAN misplaces the f levels of La, so the transitions from or to them are unreliable.", "The lowest plasmon is taken as the first energy at which ε₁ rises through zero with an ε₂ under 2, or under 5 if that zero is sharp. The strongest peak of energy loss can lie far higher. Over 8 eV ε₁ often grazes zero, so the plasmon can be many eV wide, and another zero could have counted. Its energy hasn't been tested against measurement."], "structure": {"cell": {"a": 4.243, "c": 8.409}, "sites": [["La", "1a", 0, 0, 0], ["Pt", "1b", 0, 0, 0.5], ["Pt", "2h", 0.5, 0.5, 0.1617], ["Ga", "4i", 0, 0.5, 0.3279]], "relaxed_in": "r²SCAN", "starting_structure": "a calculated one from the Alexandria database"}, "values": {"unscreened_plasma_energy_of_free_electrons_eV": 5.75, "least_unscreened_plasma_energy_over_polarisations_eV": 4.27, "polarisation_of_plasmon_and_onset": "across c", "lowest_plasmon_eV": 14.1, "interband_onset_eV": null, "reflectance_percent": {"450 nm": 40, "550 nm": 51, "633 nm": 69, "650 nm": 71}, "permittivity_at_633_nm": {"ε1": -11, "ε2": 9.2}, "dip_in_reflectance": {"wavelength_nm": 440, "reflectance_percent": 40}, "interband_ε2": {"0.5 eV": 88, "0.75 eV": 56, "1 eV": 33, "1.25 eV": 27, "1.5 eV": 15, "2 eV": 8.2, "3 eV": 13, "5 eV": 6.6}, "plasmonic_quality_−ε1/ε2_at_633_nm": 1.2, "colour_CIELAB": {"L*": 78, "a*": 10, "b*": 14, "C*": 17}, "sunlight_absorbed_by_an_opaque_piece_percent": 32, "daylight_through_a_10_nm_film_percent": 45, "width_of_hyperbolic_range_eV": 0.0, "absorption_of_a_small_sphere_in_water_um2_per_um3": {"400 to 700 nm": 24, "700 to 1350 nm": 3.7}, "mean_interband_ε2_from_800_to_2500_nm": 40}, "ground_state": {"method": "r²SCAN", "program": "our DFT code", "energy_above_hull_meV_per_atom": 31, "magnetic_order": "none"}, "repeats": [{"of": "a metal's optical spectrum", "report": ["Where the record gives no value, any figure that this repeat has for it isn't a value either.", "Optical spectrum by independent particles, in VASP with r²SCAN, on the structure that r²SCAN relaxed in our DFT code, without local fields or spin–orbit coupling. It takes from our DFT code what the highest bands add to ε₁. The free electrons' damping isn't calculated, but taken as 0.1 eV. VASP smears the transitions by 0.24 eV, against 0.1 in our DFT code, so more of the lowest ones' absorption can show at 0.5 eV.", "The free electrons' plasma energy is 5.80 eV (6.5 across c and 4.1 along c). The plasmon is given for light polarised across c, where the crystal conducts best. That polarisation's ε₁ first rises through zero at 2.78 eV, but with an ε₂ of 11 that is too damped to count as a plasmon. The lowest zero that is sharp, or has little loss, is the plasmon at 14.14 eV.", "The transitions between bands give a mean ε₂ of 93 at 0.5 eV, 36 at 1 eV, 9.0 at 2 eV, 12 at 3 eV and 6.5 at 5 eV. Up to 8 eV, it has a peak of 12 at 3.1 eV. For light polarised across c, their ε₂ is already over 1 at 0.3 eV, the lowest energy that is looked at, so no onset is given. A clear window, in which it stays under 1 just above the plasmon, is looked for only where the plasmon lies under 5 eV.", "At 633 nm (1.96 eV) the mean ε is −10 + 9.9i, so that −ε₁/ε₂ is 1.0, and a flat surface reflects 68%, as a mean over polarisations. By axis it reflects 66% across c and 73% along c, a contrast of 7 points.", "It reflects 43% at 450 nm, 53% at 550 nm and 70% at 650 nm, with a dip to 43% at 456 nm. In daylight that is a lightness L* of 79, with a* = 9 (red is positive and green negative) and b* = 12 (yellow is positive and blue negative), for a chroma of 15.", "An opaque piece absorbs 32% of sunlight (AM1.5G), and a free film 10 nm thick, with its ε averaged over directions, would pass 42% of daylight.", "A sphere of it in water, far smaller than the wavelength, has a cross-section for absorption, in μm² for each μm³, of 23 from 400 to 700 nm and 3.6 from 700 to 1350 nm, as means over photon energy. Between 0.5 and 5 eV its most prominent peak is at 2.34 eV, where it is 29 and ε is −4.1 + 6.8i for the polarisation that absorbs most. By 5 eV it has risen further, to 77. The sphere's plasmon needs ε₁ near −3.5 and a small ε₂.", "From 800 to 2500 nm the transitions between bands give a mean ε₂ of 42. Within that range their ε₂ is 93 at 0.5 eV, 58 at 0.75 eV, 36 at 1 eV, 26 at 1.25 eV and 16 at 1.5 eV.", "From 6.55 eV to 7.43 eV, ε₁ is negative for one polarisation and positive for another, and that is the widest of several such stretches. But to count as hyperbolic it has to be larger in size than ε₂ in both, and no such range is 0.05 eV wide. Within that stretch it comes nearest at 7.37 eV, where ε is −0.30 + 5.2i across c and 0.43 + 6.6i along c.", "These values are from the mean of the spectra on several k-meshes, whose plasma energies are 5.8, 5.8 and 5.8 eV."]}], "notes_on_the_results": {"notes": ["The free electrons' plasma energy is 5.75 eV (6.4 across c and 4.3 along c). The plasmon is given for light polarised across c, where the crystal conducts best. That polarisation's ε₁ first rises through zero at 2.71 eV, but with an ε₂ of 9.8 that is too damped to count as a plasmon. The lowest zero that is sharp, or has little loss, is the plasmon at 14.10 eV.", "Up to 8 eV, the mean ε₂ of the transitions between bands has a local peak of 13 at 3.0 eV. For light polarised across c, the ε₂ of the transitions between bands is already over 1 at 0.3 eV, the lowest energy that is looked at, so no onset is given. A clear window, in which it stays under 1 just above the plasmon, is looked for only where the plasmon lies under 5 eV.", "At 633 nm, by axis, ε is −7.8 + 8.2i across c and −17 + 11i along c. Depending on the polarisation, it reflects 64% across c and 78% along c, a contrast of 13 points by the unrounded values.", "Between 0.5 and 5 eV, a small sphere of it in water absorbs with its most prominent peak at 2.30 eV, where its cross-section for each volume is 32 μm² per μm³ and ε is −4.6 + 5.7i for the polarisation that absorbs most. By 5 eV that cross-section has risen further, to 76. The sphere's plasmon needs ε₁ near −3.5 and a small ε₂.", "From 6.60 eV to 7.46 eV, ε₁ is negative for one polarisation and positive for another, and that is the widest of several such stretches. But to count as hyperbolic it has to be larger in size than ε₂ in both, and no such range is 0.05 eV wide. Within that stretch it comes nearest at 7.24 eV, where ε is −0.33 + 5.1i across c and 1.4 + 6.6i along c."]}, "run_times": {"this_property": ["Our DFT code, r²SCAN single point with independent-particle optics (8 atoms, 384 k-points, 192-point k-mesh for the optics, 134 bands, k·p interpolation between the k-points): 90 s on 4 vCPUs (AMD EPYC)."]}}